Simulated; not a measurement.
{"formula": "Ba4SmRu3O12", "space_group": "Cm", "property": "relaxed structure and formation energy", "method": {"name": "r²SCAN", "program": "our DFT code", "known_error": "On compounds of trivalent lanthanides with 4f in the core in our tests, it missed measured volumes by 1.5% and five formation enthalpies by 0.1 eV per atom on average. Its competing phases and elements may have used any of our builds. Put on one zero, their energies agreed within 0.13 meV per atom in nine of ten, but about one magnetic run in fifty ended in another state."}, "notes": ["DFT took every step of the relaxation. No distortion of lower symmetry was looked for, except any that an order of spins or orbitals brings, so the crystal may be unstable against one.", "The hull is built from a list of measured and predicted phases of these elements, in the same method. Most of those were relaxed by a learned potential and then loosely by DFT, which in a few left the potential's cell as it was.", "A label such as Ba1 counts that element's sites, in the structure's order.", "The crystal's structure is within 0.1 Å of space group C2/m.", "The formation energy is relative to bcc Ba, rhombohedral Sm, hcp Ru and O₂ molecules.", "Sm is calculated as trivalent, with its 4f electrons held in the core, so their moment and levels are left out. Its PAW file is pslibrary's, regenerated with an added f projector that was set by agreement with VASP.", "Holding 4f in the core leaves false steps in formation energy from one lanthanide to the next. In our tests against measurement, and relative to La₂O₃, the sesquioxides in plain r²SCAN are bound too weakly by 0.4 eV for each Pr, 0.25 for Nd and 0.1 for Sm, and too strongly by up to 0.1 for Tb to Er and 0.2 for Tm. Gd's and Lu's, with 4f in the valence, are 0.15 and 0.2 too weak on that scale. The steps are smaller in alloys. The energy above the hull mostly cancels these steps. A frozen 4f shell overstates the lanthanides' contraction. In our r²SCAN tests against measured cells, insulators' volumes were typically 2% too large with Pr or Nd and 1 to 2% too small with Dy to Tm, against 0.5% too large with Y, La or Lu. Sm's empty 4f level may really lie below the conduction band, and narrow the gap.", "Its gap is called direct or indirect in the zone of the magnetic cell, which is twice as large as the crystal's primitive cell and folds its bands.", "The calculation leaves out spin–orbit coupling, which is strong on Ru, and can change or remove the moments, and with them the order and any gap.", "r²SCAN can choose the wrong magnetic order, or give one to a crystal that really has none."], "caution": "Some of these results are doubtful; see the notes after them.", "values": {"formation_energy_eV_per_atom": -2.368, "energy_above_hull_meV_per_atom": 4, "band_gap_eV": 0.33, "gap_is_direct": false, "least_direct_gap_eV": 0.45, "density_g_per_cm3": 6.68, "volume_Å3_per_atom": 14.85, "magnetic_order_without_4f_moments": "antiferromagnetic", "kind_of_order_is_decided_in_this_method": true, "net_moment_without_4f_moments_μB_per_formula_unit": 0.0, "dimensions_of_bonding": 3, "is_polar": false, "nearest_neighbours_Å": {"Ru–O": 1.91, "Sm–O": 2.26, "Ba–O": 2.73}, "neighbours": {"Ba1, Ba2, Ba5, Ba6, Ba9 and Ba10": "12 O (11 at 2.73 to 3.05 and 1 at 3.43 to 3.50 Å) [BaO₁₂ anticuboctahedron]", "Ba3, Ba4, Ba7, Ba8, Ba11 and Ba12": "12 O at 2.74 to 3.39 Å [BaO₁₂ cuboctahedron]", "Sm1, Sm2 and Sm3": "6 O at 2.26 to 2.28 Å [SmO₆ octahedron]", "Ru1, Ru2, Ru4, Ru5, Ru7 and Ru8": "6 O at 1.91 to 2.06 Å and 1 Ru at 2.51 to 2.54 Å [RuO₆ octahedron, angles 84 to 94°]", "Ru3, Ru6 and Ru9": "6 O at 1.98 to 2.04 Å and 2 Ru at 2.51 to 2.54 Å [RuO₆ octahedron, angles 85 to 95°]", "O1, O4, O5, O8, O9 and O12": "1 Ru at 1.91 Å, 1 Sm at 2.27 to 2.28 Å and 4 Ba (3 at 2.96 to 3.01 and 1 at 3.43 to 3.50 Å)", "O2, O3, O6, O7, O10, O11, O14, O15, O18, O19, O22 and O23": "2 Ru at 1.98 to 2.06 Å (76 to 78° apart) and 4 Ba at 2.73 to 3.05 Å", "O13, O16, O17, O20, O21 and O24": "1 Ru at 1.92 Å, 1 Sm at 2.26 to 2.27 Å and 4 Ba at 2.83 to 3.39 Å"}, "shortest_distances_of_other_pairs_Å": {"Ba–Ru": 3.51, "Ba–Sm": 3.72, "Ba–Ba": 3.98}, "lowest_mixture_of_other_formulas": [{"formula": "Ba3SmRu2O9", "space_group": "P6_3/mmc", "share_of_atoms": 0.75, "formation_energy_eV_per_atom": -2.48, "structure_is_from": "the Materials Project"}, {"formula": "BaRuO3", "space_group": "P6_3/mmc", "share_of_atoms": 0.25, "formation_energy_eV_per_atom": -2.047, "structure_is_from": "the Materials Project"}], "energy_above_that_mixture_meV_per_atom": 4}, "structure": {"cell": {"a": 10.229, "b": 5.937, "c": 29.368, "beta": 91.97}, "sites": [["Ba", "2a", 0, 0, 0], ["Ba", "2a", 0.0006, 0, 0.7379], ["Ba", "2a", 0.0041, 0, 0.5872], ["Ba", "2a", 0.3273, 0, 0.8185], ["Ba", "2a", 0.3309, 0, 0.4059], ["Ba", "2a", 0.3334, 0, 0.6667], ["Ba", "2a", 0.3372, 0, 0.254], ["Ba", "2a", 0.6603, 0, 0.4853], ["Ba", "2a", 0.6636, 0, 0.3346], ["Ba", "2a", 0.6672, 0, 0.0712], ["Ba", "2a", 0.6709, 0, 0.9205], ["Ba", "2a", 0.9937, 0, 0.1519], ["Sm", "2a", 0.3322, 0, 0.5362], ["Sm", "2a", 0.6655, 0, 0.2029], ["Sm", "2a", 0.9993, 0, 0.8695], ["Ru", "2a", 0.0076, 0, 0.2836], ["Ru", "2a", 0.3233, 0, 0.1221], ["Ru", "2a", 0.3328, 0, 0.0358], ["Ru", "2a", 0.3414, 0, 0.9504], ["Ru", "2a", 0.657, 0, 0.7888], ["Ru", "2a", 0.6662, 0, 0.7024], ["Ru", "2a", 0.6744, 0, 0.6171], ["Ru", "2a", 0.99, 0, 0.4552], ["Ru", "2a", 0.9982, 0, 0.3699], ["O", "2a", 0.1349, 0, 0.4982], ["O", "2a", 0.1548, 0, 0.3322], ["O", "2a", 0.1762, 0, 0.0734], ["O", "2a", 0.1968, 0, 0.9073], ["O", "2a", 0.4674, 0, 0.1652], ["O", "2a", 0.4915, 0, 0.9989], ["O", "2a", 0.5096, 0, 0.7401], ["O", "2a", 0.5296, 0, 0.5741], ["O", "2a", 0.8014, 0, 0.8318], ["O", "2a", 0.8247, 0, 0.6655], ["O", "2a", 0.8396, 0, 0.4068], ["O", "2a", 0.8635, 0, 0.2404], ["O", "4b", 0.0687, 0.2659, 0.8206], ["O", "4b", 0.0748, 0.2321, 0.4144], ["O", "4b", 0.0896, 0.268, 0.6579], ["O", "4b", 0.096, 0.2341, 0.2517], ["O", "4b", 0.2349, 0.2342, 0.1539], ["O", "4b", 0.2394, 0.2678, 0.7477], ["O", "4b", 0.2564, 0.2319, 0.9912], ["O", "4b", 0.2626, 0.2653, 0.5853], ["O", "4b", 0.4018, 0.2652, 0.487], ["O", "4b", 0.4059, 0.2321, 0.0811], ["O", "4b", 0.4251, 0.2679, 0.3246], ["O", "4b", 0.4297, 0.2349, 0.9187]], "relaxed_in": "r²SCAN", "before_relaxation": {"source": "a calculated one from the Materials Project", "space_group": "C2/m", "cell": {"a": 10.36, "b": 5.975, "c": 29.767, "beta": 91.24}, "sites": [["Ba", "4i", 0.0014, 0, 0.8692], ["Ba", "4i", 0.0061, 0, 0.2826], ["Ba", "4i", 0.3293, 0, 0.9496], ["Ba", "4i", 0.3322, 0, 0.5369], ["Ba", "4i", 0.3316, 0, 0.797], ["Ba", "4i", 0.3418, 0, 0.3835], ["Sm", "2a", 0, 0, 0], ["Sm", "4i", 0.3224, 0, 0.667], ["Ru", "2c", 0, 0, 0.5], ["Ru", "4i", 0.0131, 0, 0.4143], ["Ru", "4i", 0.329, 0, 0.1664], ["Ru", "4i", 0.3395, 0, 0.2516], ["Ru", "4i", 0.3413, 0, 0.0806], ["O", "4i", 0.1365, 0, 0.6254], ["O", "4i", 0.1612, 0, 0.4618], ["O", "4i", 0.1774, 0, 0.2088], ["O", "4i", 0.1978, 0, 0.0375], ["O", "4i", 0.4879, 0, 0.1283], ["O", "4i", 0.4952, 0, 0.715], ["O", "8j", 0.0698, 0.2323, 0.544], ["O", "8j", 0.0696, 0.2639, 0.9515], ["O", "8j", 0.0943, 0.2624, 0.7922], ["O", "8j", 0.0964, 0.2355, 0.3796], ["O", "8j", 0.2311, 0.2675, 0.7106], ["O", "8j", 0.2466, 0.2709, 0.8773]]}}, "notes_on_the_results": {"notes": ["The crystal's relaxation began in space group C2/m with 60 atoms in the primitive cell, and didn't keep that symmetry.", "Through its 12 O, each Ba shares faces with 7 Ba, 1 to 3 Sm and 4 to 6 Ru, and corners with 9 Ba and 3 Ru. Through its 6 O, each Sm shares faces with 8 Ba, and corners with 6 Ru. Through its 6 O, each Ru shares faces with 6 to 7 Ba and 1 to 2 Ru, and corners with 3 to 6 Ba and 0 to 3 Sm.", "Another structure of this formula, one built by analogy with a form of Ba₄TbRu₃O₁₂, in space group R-3m, lies 2 meV per atom above the crystal, which counts as a tie, and has nearly the same volume.", "Without a U, the gap in r²SCAN of a compound with moments on an open d shell can be several times too narrow."]}, "run_times": {"relaxation_and_ground_state": ["The learned potential PET-OMat, first guess at the structure, which DFT may not use (60 atoms): 12 s on 4 vCPUs (Intel Xeon).", "Our DFT code, r²SCAN single point, 147 runs: from 23 s (60 atoms, 25 k-points, light settings) to 12 min (120 atoms, 48 k-points, spin-polarised) on 16 vCPUs, summing to 4.8 h.", "Our DFT code, r²SCAN relaxation, 21 runs (spin-polarised): from 70 s (60 atoms, 25 k-points, 7 steps) to 25 min (120 atoms, 15 k-points, 6 steps) on 16 vCPUs, summing to 2.5 h.", "Our DFT code, r²SCAN relaxation (120 atoms, 48 k-points, spin-polarised, 2 steps): 8.4 min on 32 vCPUs (Intel Xeon).", "Our DFT code, r²SCAN single point with band energies, 2 runs (120 atoms, 48 k-points, spin-polarised): 21 min (bands at 78 k-points) and 53 min (bands at 44 k-points) on 16 vCPUs.", "Together these used 140 vCPU-hours."]}}